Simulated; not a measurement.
{"formula": "Zr2CoNi", "space_group": "P-1", "property": "orbital make-up of the electronic states", "method": {"name": "r²SCAN, with Löwdin's projections of the states", "program": "our DFT code", "known_error": "In our tests on 61 crystals, our DFT code and VASP agreed within 0.05 eV on a centre and 1 point on a share nine times in ten, but another choice of orbitals often changes a share by 10 to 60% of itself, and typically moves a centre by 0.1 eV, or by 0.3 for an early metal's d and 0.7 for a metal's p."}, "notes": ["Our DFT code projects the states on free atoms' orbitals, made orthogonal by Löwdin's method, and our own script averages over energy, so counts and shares are approximate.", "A shell's centre is the mean energy of the middle 80% of its filled states, over all its element's atoms, and its marks are the means around their 10% and 90% points. Its count includes its share of the bonds, so a formally empty shell has one too.", "Energies are from the Fermi level, and states are counted down to −12 eV, or −17 for Zr 4d. A shell may have gaps between its marks, so its centre is a mean and needn't be a level. Weight in a distant band can pull a mark far out, and the centre too.", "Densities of states are of both spins, and are converged to about 5%, except beside narrow peaks and in dips. Those at the Fermi level are averaged over about 0.1 eV, so beside a steep edge they take in its tail.", "The rest of the states lies in shells that aren't named, such as most elements' outer s, or in no orbital, as between the atoms. Most metals' empty p shells aren't projected on, so their neighbours' counts and shares take in part of that weight.", "The remaining notes are on the crystal's structure and ground state.", "r²SCAN puts the magnetic metals Cr, Fe and Co too low in energy beside many of their compounds, so one that has been made can seem unstable, most of all where that element is among its competing phases."], "caution": "The crystal's structure or ground state is in some doubt; see the notes after the results.", "values": {"filled_shells": {"Zr 4d": {"electrons_per_atom": 3.1, "centre_eV": -2.17, "lower_mark_eV": -3.9, "upper_mark_eV": -0.4}, "Co 3d": {"electrons_per_atom": 7.9, "centre_eV": -1.65, "lower_mark_eV": -2.9, "upper_mark_eV": -0.7}, "Ni 3d": {"electrons_per_atom": 8.8, "centre_eV": -2.28, "lower_mark_eV": -3.3, "upper_mark_eV": -1.2}}, "states_at_the_fermi_level_per_eV_per_atom": 0.85, "mean_states_per_eV_per_atom_in_ranges_from_the_fermi_level": {"−1.5 to 0 eV": 1.37, "−0.3 to 0 eV": 0.91, "0 to 0.3 eV": 0.67, "0 to 1.5 eV": 0.86}, "shares_at_the_fermi_level_percent": {"Zr 4d": 55, "Co 3d": 17, "Ni 3d": 9, "the rest": 19}, "states_at_the_fermi_level_per_eV_per_atom_of_its_element": {"Zr 4d": 0.93, "Co 3d": 0.56, "Ni 3d": 0.31}}, "structure": {"cell": {"a": 5.201, "b": 5.199, "c": 5.195, "alpha": 102.34, "beta": 101.62, "gamma": 101.67}, "sites": [["Zr", "2i", 0.2186, 0.3093, 0.045], ["Zr", "2i", 0.2247, 0.8025, 0.5685], ["Co", "2i", 0.3255, 0.8416, 0.0963], ["Ni", "2i", 0.3345, 0.3236, 0.5688]], "relaxed_in": "r²SCAN", "starting_structure": "a calculated one from the Alexandria database"}, "ground_state": {"method": "r²SCAN", "program": "our DFT code", "energy_above_hull_meV_per_atom": 60, "magnetic_order": "none"}, "notes_on_the_results": {"notes": ["Within 1.5 eV of the Fermi level the density of states, per eV and atom and averaged over about 0.1 eV, is highest (2.33) at −1.40 eV. Within 1.5 eV of the Fermi level it is lowest (0.52) at +0.30 eV.", "The remaining notes are on the crystal's structure and ground state.", "Another structure of this formula, one from the Materials Project in space group Amm2, lies 13 meV per atom below the crystal."]}, "run_times": {"this_property": ["Our DFT code, r²SCAN single point with density of states (8 atoms, 7×7×7 k-mesh, 2,548-point k-mesh for the density of states): 1.7 min on 16 vCPUs (AMD EPYC)."]}}